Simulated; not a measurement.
{"formula": "C49H26", "space_group": "P1", "property": "Bader charges", "method": {"name": "r²SCAN+rVV10, with Bader's analysis of the density", "program": "our DFT code", "known_error": "In our tests on over 100 crystals, our DFT code's and VASP's mean charges of an element differed by 0.01 e in the median, and by about 0.3 e at most, in perchlorates, where our DFT code's match a calculation with all the electrons."}, "notes": ["Sites are numbered by element in the order of the structure's list, and are given only where an element's atoms differ by 0.05 e or more.", "A Bader charge is not an oxidation state: in a salt it's usually smaller, and in an alloy it also counts how the atoms share the space.", "Our own script averages the atoms' charges, and gives any maximum of the density on a bond between two like atoms of a non-metal or metalloid to those atoms."], "caution": "The crystal's structure or ground state is in some doubt; see the notes after the results.", "structure": {"cell": {"a": 7.303, "b": 10.319, "c": 11.533, "alpha": 116.36, "beta": 104.88, "gamma": 91.97}, "sites": [["C", "1a", 0, 0, 0], ["C", "1a", 0.0027, 0.0715, 0.1383], ["C", "1a", 0.0311, 0.0854, 0.9384], ["C", "1a", 0.0396, 0.2252, 0.2094], ["C", "1a", 0.0671, 0.2376, 0.0109], ["C", "1a", 0.0723, 0.3074, 0.1466], ["C", "1a", 0.2833, 0.2232, 0.7092], ["C", "1a", 0.2832, 0.1471, 0.5749], ["C", "1a", 0.3237, 0.2231, 0.5085], ["C", "1a", 0.3227, 0.3755, 0.7767], ["C", "1a", 0.3542, 0.7433, 0.2554], ["C", "1a", 0.3647, 0.4547, 0.712], ["C", "1a", 0.3673, 0.3766, 0.5751], ["C", "1a", 0.405, 0.6096, 0.7833], ["C", "1a", 0.4229, 0.4551, 0.5124], ["C", "1a", 0.4382, 0.7424, 0.8484], ["C", "1a", 0.4527, 0.6086, 0.2046], ["C", "1a", 0.4512, 0.9517, 0.0613], ["C", "1a", 0.4729, 0.8961, 0.9317], ["C", "1a", 0.4871, 0.5305, 0.4705], ["C", "1a", 0.4823, 0.1016, 0.1464], ["C", "1a", 0.5222, 0.8723, 0.3455], ["C", "1a", 0.5295, 0.9959, 0.8878], ["C", "1a", 0.5321, 0.1989, 0.102], ["C", "1a", 0.5603, 0.9382, 0.7595], ["C", "1a", 0.5568, 0.147, 0.9744], ["C", "1a", 0.5692, 0.6354, 0.4455], ["C", "1a", 0.5882, 0.8736, 0.6497], ["C", "1a", 0.6131, 0.7848, 0.5244], ["C", "1a", 0.6245, 0.6389, 0.3278], ["C", "1a", 0.6719, 0.8109, 0.4182], ["C", "1a", 0.8001, 0.3131, 0.7467], ["C", "1a", 0.811, 0.5831, 0.2968], ["C", "1a", 0.7986, 0.2547, 0.6124], ["C", "1a", 0.8505, 0.5269, 0.9689], ["C", "1a", 0.8564, 0.5905, 0.0877], ["C", "1a", 0.8501, 0.4646, 0.8327], ["C", "1a", 0.8616, 0.6644, 0.2232], ["C", "1a", 0.85, 0.3456, 0.562], ["C", "1a", 0.8871, 0.8655, 0.4441], ["C", "1a", 0.9015, 0.8137, 0.3007], ["C", "1a", 0.8983, 0.5583, 0.7804], ["C", "1a", 0.8993, 0.4961, 0.6457], ["C", "1a", 0.94, 0.9094, 0.2514], ["C", "1a", 0.9391, 0.7125, 0.8612], ["C", "1a", 0.9714, 0.6376, 0.4286], ["C", "1a", 0.9697, 0.9873, 0.2017], ["C", "1a", 0.9673, 0.8452, 0.926], ["C", "1a", 1.0099, 0.7827, 0.5051], ["H", "1a", 0.0502, 0.5623, 0.4548], ["H", "1a", 0.0438, 0.279, 0.3151], ["H", "1a", 0.0266, 0.0298, 0.8327], ["H", "1a", 0.1211, 0.8393, 0.6024], ["H", "1a", 0.0914, 0.3021, 0.9617], ["H", "1a", 0.102, 0.4261, 0.2038], ["H", "1a", 0.2529, 0.1639, 0.7615], ["H", "1a", 0.2534, 0.0282, 0.5221], ["H", "1a", 0.2682, 0.7336, 0.3169], ["H", "1a", 0.2565, 0.7558, 0.1732], ["H", "1a", 0.3238, 0.1638, 0.404], ["H", "1a", 0.3216, 0.436, 0.881], ["H", "1a", 0.3575, 0.5054, 0.1675], ["H", "1a", 0.4063, 0.8743, 0.0924], ["H", "1a", 0.4649, 0.1433, 0.2465], ["H", "1a", 0.4796, 0.9685, 0.4172], ["H", "1a", 0.5044, 0.6022, 0.1215], ["H", "1a", 0.5495, 0.3158, 0.1671], ["H", "1a", 0.5832, 0.9054, 0.2836], ["H", "1a", 0.5993, 0.2233, 0.9411], ["H", "1a", 0.7591, 0.2419, 0.7854], ["H", "1a", 0.7538, 0.1379, 0.5465], ["H", "1a", 0.7894, 0.4648, 0.2335], ["H", "1a", 0.8476, 0.2991, 0.4567], ["H", "1a", 0.9282, 0.984, 0.505], ["H", "1a", 0.9348, 0.5692, 0.6076]], "relaxed_in": "r²SCAN+rVV10", "starting_structure": "a measured one from the Crystallography Open Database"}, "values": {"mean_charges_e": {"C": -0.02, "H": 0.05}, "charges_of_unlike_sites_e": {"C1": 0.11, "C2": 0.11, "C3": -0.01, "C4": -0.02, "C5": -0.03, "C6": -0.03, "C7": -0.03, "C8": -0.03, "C9": -0.02, "C10": -0.01, "C11": 0.01, "C12": 0.11, "C13": 0.1, "C14": -0.16, "C15": -0.24, "C16": -0.16, "C17": 0.0, "C18": 0.0, "C19": 0.11, "C20": -0.13, "C21": -0.02, "C22": 0.0, "C23": 0.1, "C24": -0.02, "C25": -0.22, "C26": -0.02, "C27": 0.1, "C28": -0.15, "C29": 0.09, "C30": 0.04, "C31": 0.04, "C32": -0.02, "C33": 0.03, "C34": -0.02, "C35": -0.18, "C36": -0.19, "C37": 0.1, "C38": 0.1, "C39": -0.02, "C40": 0.03, "C41": 0.1, "C42": 0.11, "C43": 0.0, "C44": -0.18, "C45": -0.17, "C46": -0.07, "C47": -0.18, "C48": -0.16, "C49": -0.07, "H1": 0.06, "H2": 0.05, "H3": 0.06, "H4": 0.07, "H5": 0.05, "H6": 0.05, "H7": 0.05, "H8": 0.06, "H9": 0.01, "H10": 0.02, "H11": 0.06, "H12": 0.06, "H13": 0.01, "H14": 0.07, "H15": 0.05, "H16": 0.01, "H17": 0.01, "H18": 0.05, "H19": 0.02, "H20": 0.06, "H21": 0.06, "H22": 0.05, "H23": 0.04, "H24": 0.05, "H25": 0.04, "H26": 0.08}, "mean_basin_volumes_Å3": {"C": 10.9, "H": 6.9}}, "ground_state": {"method": "r²SCAN+rVV10", "program": "our DFT code", "energy_above_hull_meV_per_atom": 345, "magnetic_order": "none"}, "notes_on_the_results": {"notes": ["The basins leave out 4% of the cell, where the density is under 0.001 electrons per bohr³.", "The remaining notes are on the crystal's structure and ground state.", "Its volume ends 5% smaller than in the measured structure from which it began. The calculation leaves out thermal and zero-point expansion.", "In our tests on crystals of molecules, so narrow a gap in r²SCAN+rVV10 was typically 25 to 40% narrower than HSE06's, which may itself be too narrow."]}, "run_times": {"this_property": ["Our DFT code, r²SCAN+rVV10 single point with Bader charges (75 atoms, 72 k-points): 1.7 min on 16 vCPUs (AMD EPYC)."]}}